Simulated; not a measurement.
{"formula": "C9H11ClN4", "space_group": "P-1", "property": "band gap", "method": {"name": "HSE06, without phonons or spin–orbit coupling, but for the values that name the coupling", "program": "dft", "known_error": ""}, "notes": ["HSE06's band edges were sought on its k-mesh, at points where the ground state's bands lie at or near their edges, and where its own levels pointed to a narrower gap. So a place that symmetry doesn't fix is usually taken from those bands, and is only rough.", "Coordinates of k are in the reciprocal axes of the conventional cell."], "structure": {"cell": {"a": 6.87, "b": 7.187, "c": 10.362, "alpha": 96.48, "beta": 106.86, "gamma": 93.19}, "sites": [["C", "2i", -0.0025, 0.2708, 0.1816], ["C", "2i", 0.1071, 0.5586, 0.7834], ["C", "2i", 0.3067, 0.8192, 0.2815], ["C", "2i", 0.3097, 0.3771, 0.1235], ["C", "2i", 0.335, 0.2873, 0.3469], ["C", "2i", 0.3479, 0.7171, 0.5057], ["C", "2i", 0.3534, 0.2005, 0.5532], ["C", "2i", 0.3679, 0.2153, 0.0385], ["C", "2i", 0.4316, 0.7801, 0.4073], ["H", "2i", 0.0386, 0.8466, 0.7689], ["H", "2i", 0.05, 0.7747, 0.928], ["H", "2i", 0.0712, 0.5234, 0.6732], ["H", "2i", 0.0595, 0.4364, 0.8242], ["H", "2i", 0.1966, 0.4552, 0.0595], ["H", "2i", 0.1828, 0.6971, 0.4836], ["H", "2i", 0.2337, 0.1192, 0.9826], ["H", "2i", 0.272, 0.5881, 0.8244], ["H", "2i", 0.4356, 0.269, 0.9652], ["H", "2i", 0.4422, 0.4759, 0.1771], ["H", "2i", 0.4785, 0.1362, 0.1035], ["N", "2i", 0.1983, 0.8498, 0.1788], ["N", "2i", 0.2192, 0.3125, 0.2237], ["N", "2i", 0.2381, 0.2332, 0.436], ["N", "2i", 0.4591, 0.6828, 0.6252], ["Cl", "2i", 0.231, 0.1274, 0.6656]], "relaxed_in": "r²SCAN+rVV10", "starting_structure": "a measured one from the Crystallography Open Database"}, "values": {"band_gap_eV": 3.99, "gap_type": "indirect, but nearly direct", "valence_top_at": "near k = (0.25, 0.42, −0.27)", "conduction_bottom_at": "zone-boundary point k = (0.5, −0.5, 0)", "least_direct_gap_eV": 4.0, "least_direct_gap_at": "near k = (−0.24, 0.49, 0.22)", "band_gap_with_spin_orbit_eV": 3.99}, "ground_state": {"method": "r²SCAN+rVV10", "program": "dft", "energy_above_hull_meV_per_atom": 252, "band_gap_eV": 3.13, "magnetic_order": "none"}, "notes_on_the_results": {"notes": ["Spin–orbit coupling doesn't change the gap in r²SCAN on this structure, and so is taken not to change HSE06's.", "The remaining notes are on the crystal's structure and ground state.", "Its volume ends 5% smaller than in the measured structure from which it began. The calculation leaves out thermal and zero-point expansion."]}, "run_times": {"this_property": ["HSE06 single point with band energies (50 atoms, 12 k-points, bands at 9 k-points): 96 s on 16 vCPUs (Intel Xeon).", "r²SCAN single point, 2 runs (50 atoms): 5 s (24 k-points) and 16 s (96 k-points) on 16 vCPUs (AMD EPYC).", "r²SCAN single point with band energies, 3 runs (50 atoms, 24 k-points): from 10 s (bands at 30 k-points) to 17 s (bands at 108 k-points) on 16 vCPUs (AMD EPYC), summing to 41 s.", "r²SCAN+SOC single point with band energies (50 atoms, 24 k-points, with a search for the band edges over many further k-points): 18 s on 16 vCPUs (AMD EPYC).", "Together these used 47 vCPU-minutes.", "Of these, the runs added for a study of the band edges with spin–orbit coupling (methods run: r²SCAN, r²SCAN+SOC) used 21 vCPU-minutes.", "A calculation may also rest on runs that weren't added for it."]}}